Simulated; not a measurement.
{"formula": "BaMn(PO4)ClF", "space_group": "P2_1/c", "property": "altermagnetism and spin splitting", "method": {"name": "r²SCAN+U (U = 1.7 eV on Mn)", "program": "dft", "known_error": "Its classing of a given order agreed with a second analysis for all 137 antiferromagnets in our tests, so it is as sure as the calculated order and structure."}, "notes": ["The remaining notes are on the crystal's structure and ground state.", "In our tests on oxides, the gap in r²SCAN with a U missed measured ones by 0.5 eV on average, and was about as often too wide as too narrow.", "r²SCAN+U can choose the wrong magnetic order, or give one to a crystal that really has none."], "structure": {"cell": {"a": 7.305, "b": 8.597, "c": 8.937, "beta": 107.42}, "sites": [["Ba", "4e", 0.0423, 0.2301, 0.3847], ["Mn", "4e", 0.3878, 0.0013, 0.7256], ["P", "4e", 0.4486, 0.7485, 0.9884], ["O", "4e", 0.3153, 0.6544, 0.3555], ["O", "4e", 0.3181, 0.6534, 0.0606], ["O", "4e", 0.4113, 0.1507, 0.8871], ["O", "4e", 0.4171, 0.1454, 0.5717], ["Cl", "4e", 0.2321, 0.0332, 0.1724], ["F", "4e", 0.0936, 0.0697, 0.6555]], "relaxed_in": "r²SCAN+U (U = 1.7 eV on Mn)", "starting_structure": "a calculated one from the Materials Project"}, "values": {"is_altermagnet": false, "largest_spin_moment_within_a_sphere_μB": 3.33, "best_other_order_less_best_altermagnet_meV_per_magnetic_atom": -4.6}, "ground_state": {"method": "r²SCAN+U", "program": "dft", "energy_above_hull_meV_per_atom": 0, "magnetic_order": "antiferromagnetic"}, "notes_on_the_results": {"notes": ["In the calculated order, spins are opposed in all of the Mn–Mn pairs at 4.57 Å and in all at 4.68 Å. The real crystal's pattern can be another.", "It isn't an altermagnet, since an inversion takes one spin's atoms to the other's, which makes the two spins' bands the same at every k-point. Of the orders that were searched, the best altermagnet lies 4.6 meV per Mn higher. That compares the best order of each sort on the structure and k-points of the search's rougher runs, and so leaves out what each gains by relaxing."]}}